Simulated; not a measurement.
{"formula": "Ba5Ir2O10", "space_group": "C222_1", "property": "surface energy and band edges", "of": {"face": "(1 1 0)", "termination": "half a plane of Ba4O2, with O at 0.22 Å beneath it as cut"}, "method": {"name": "r²SCAN on a slab, with HSE06 for the band edges that are marked so", "program": "dft", "known_error": "Magnets with a gap are untested, and on ten faces of other crystals ionisation energies were on average 0.8 eV too low in r²SCAN and 0.4 eV off in HSE06, and up to 1.7 and 1.1 too low."}, "notes": ["The slab was started in the crystal's magnetic order, and no other was tried at the face.", "The moments are sizes, for each element's outermost atoms, however deep those lie. Each is within a sphere whose radius is about 0.4 of its atom's shortest bond, so a change in that bond at the face changes the value by that alone.", "The cut leaves half of one plane on each side, and a face that ends in a whole plane can have very different values.", "The cut breaks 22.5 Ba–O (2.75 to 3.08 Å) and 1.9 Ir–O (1.94 Å) bonds per nm², for the two new faces together.", "The slab's atoms weren't shaken in DFT, so any distortion that orders the orbitals at the face may have been missed. In our tests with a U on six faces whose ions have a choice of orbitals, shaking lowered two surface energies, by 12 and 23%.", "The slab is bare and stoichiometric. A learned potential (PET-OMat) chose its cut and starting positions, from which r²SCAN relaxed it, with its middle held. A reconstruction may have been missed.", "The values leave out spin–orbit coupling.", "The remaining notes are on the crystal's structure and ground state.", "The magnetic orders were compared without spin–orbit coupling, which is strong on Ir, and can change which is lowest.", "r²SCAN can choose the wrong magnetic order, or give one to a crystal that really has none."], "caution": "Some of these results are doubtful; see the notes after them.", "structure": {"cell": {"a": 6.002, "b": 10.365, "c": 17.827}, "sites": [["Ba", "4b", 0, 0.1655, 0.25], ["Ba", "8c", 0.0071, 0.4991, 0.3674], ["Ba", "8c", 0.0231, 0.1629, 0.0155], ["Ir", "8c", 0.0072, 0.1673, 0.6782], ["O", "4a", 0.3689, 0, 0], ["O", "4b", 0, 0.6789, 0.25], ["O", "8c", 0.0203, 0.0118, 0.6192], ["O", "8c", 0.2165, 0.2431, 0.8838], ["O", "8c", 0.2345, 0.0959, 0.7508], ["O", "8c", 0.2416, 0.2392, 0.616]], "relaxed_in": "r²SCAN", "starting_structure": "a guess, made by putting other elements into another crystal's structure, and relaxing or resizing it with learned potentials", "slab": {"atoms": 204, "thickness_A": 15.6, "surface_cell": {"a": 11.98, "b": 17.83, "gamma": 90.0}}}, "values": {"surface_energy_J_per_m2": 0.78, "ionisation_energy_eV": 3.45, "electron_affinity_eV": 3.17, "ionisation_energy_hse06_eV": 4.25, "electron_affinity_hse06_eV": 2.92, "gap_at_face_eV": 0.29, "tensile_surface_stress_averaged_over_directions_N_per_m": 0.3, "outer_atoms_move_out_from_slab_middle_A": {"Ba": {"least": -0.25, "greatest": -0.09}, "O": -0.19}, "moment_within_spheres_of_topmost_atoms_μB": {"Ir": 0.65}, "their_moment_within_spheres_in_the_crystal_μB": {"Ir": 0.49}}, "ground_state": {"method": "r²SCAN", "program": "dft", "energy_above_hull_meV_per_atom": 0, "magnetic_order": "antiferromagnetic"}, "notes_on_the_results": {"notes": ["Relaxing moves O atoms by up to 1.0 Å, so the values are of a face that has rearranged, and may no longer end as it was cut.", "The surface stress isn't converged with thickness: a thinner slab gives 0.1 N/m.", "Another cut of this face gives 0.71 J/m².", "The remaining notes are on the crystal's structure and ground state.", "The crystal's relaxation began in space group Cmc2_1 with 34 atoms in the primitive cell, and didn't keep that symmetry.", "The ground state's band edges weren't searched for again with spin–orbit coupling, so its gap with that may be too wide.", "Without a U, the gap in r²SCAN of a compound with moments on an open d shell can be several times too narrow.", "By the formula's charges, its Ir has four 5d electrons, and in an octahedron spin–orbit coupling usually leaves such an ion with no moment (J = 0). So the real crystal may well have no moments on Ir, and no order of them. In our tests K₂OsBr₆ and Ba₂YIrO₆ kept their moments even with the coupling, though both are really non-magnetic (Warzanowski et al., doi:10.1103/PhysRevB.108.125120, 2023; and Hammerath et al., arXiv:1707.06027, 2017)."]}, "run_times": {"this_property": ["The learned potential PET-OMat, first guess at the structure, which DFT may not use (68 atoms): 12 s on 4 vCPUs (AMD EPYC).", "The learned potential PET-OMat, screening and relaxations of candidate slabs, 5 runs: from 9 s (at most 96 atoms) to 10 min (at most 200 atoms, 3 faces) on 16 vCPUs, summing to 22 min.", "r²SCAN relaxation in a fixed cell, 5 runs (spin-polarised, cell with vacuum): from 6.9 min (68 atoms, 12 k-points, 12 steps) to 13 min (136 atoms, 4 k-points, 15 steps) on 16 vCPUs (AMD EPYC), summing to 47 min.", "r²SCAN relaxation in a fixed cell, 3 runs (spin-polarised, cell with vacuum): from 8.3 min (204 atoms, 4 k-points, 7 steps) to 14 min (136 atoms, 18 k-points, 8 steps) on 32 vCPUs (AMD EPYC), summing to 35 min.", "r²SCAN single point, 12 runs (spin-polarised): from 82 s (68 atoms, 30 k-points) to 14 min (204 atoms, 6 k-points, cell with vacuum) on 16 vCPUs (AMD EPYC), summing to 70 min.", "r²SCAN single point (136 atoms, 36 k-points, spin-polarised, cell with vacuum): 25 min on 32 vCPUs (Intel Xeon).", "r²SCAN single point with band energies (136 atoms, 36 k-points, bands at 17 k-points, spin-polarised, cell with vacuum): 42 min on 32 vCPUs (Intel Xeon).", "r²SCAN single point with band energies, 4 runs (spin-polarised): from 24 s (68 atoms, 6 k-points, bands at 1 k-point) to 30 min (204 atoms, 6 k-points, bands at 12 k-points, cell with vacuum) on 16 vCPUs (AMD EPYC), summing to 62 min.", "HSE06 single point with band energies (68 atoms, 6 k-points, bands at 2 k-points, spin-polarised): 2.5 min on 32 vCPUs (AMD EPYC).", "HSE06 single point, 3 runs (spin-polarised, cell with vacuum): from 17 min (136 atoms, 2 k-points) to 32 min (68 atoms, 8 k-points) on 16 vCPUs (AMD EPYC), summing to 68 min.", "Together these used 127 vCPU-hours.", "These runs were for 4 cuts of its faces together."]}}